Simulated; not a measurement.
{"formula": "CaPdIn5", "space_group": "P4/mmm", "property": "Bader charges", "method": {"name": "r²SCAN, with Bader's analysis of the density", "program": "our DFT code", "known_error": "In our tests on over 100 crystals, our DFT code's and VASP's mean charges of an element differed by 0.01 e in the median, and by about 0.3 e at most, in perchlorates, where our DFT code's match a calculation with all the electrons."}, "notes": ["Sites are numbered by element in the order of the structure's list, and are given only where an element's atoms differ by 0.05 e or more.", "A Bader charge is not an oxidation state: in a salt it's usually smaller, and in an alloy it also counts how the atoms share the space.", "Our own script averages the atoms' charges, and gives any maximum of the density on a bond between two like atoms of a non-metal or metalloid to those atoms.", "Electrons between the atoms, as in an electride, count as an atom's unless the density has a maximum there."], "values": {"mean_charges_e": {"Ca": 1.29, "Pd": -0.89, "In": -0.08}, "charges_of_unlike_sites_e": {"In1": -0.42, "In2": 0.01}, "mean_basin_volumes_Å3": {"Ca": 14.2, "Pd": 21.9, "In": 26.1}}, "structure": {"cell": {"a": 4.707, "c": 7.51}, "sites": [["Ca", "1a", 0, 0, 0], ["Pd", "1b", 0, 0, 0.5], ["In", "1c", 0.5, 0.5, 0], ["In", "4i", 0, 0.5, 0.2983]], "relaxed_in": "r²SCAN", "starting_structure": "a calculated one from the Alexandria database"}, "ground_state": {"method": "r²SCAN", "program": "our DFT code", "energy_above_hull_meV_per_atom": 13, "magnetic_order": "none"}, "run_times": {"this_property": ["Our DFT code, r²SCAN single point with Bader charges (7 atoms, 512 k-points): 19 s on 4 vCPUs (AMD EPYC)."]}}